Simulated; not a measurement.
{"formula": "BiScO4", "space_group": "P2/c", "property": "infrared spectrum", "method": {"name": "r²SCAN, from the harmonic vibrations at Γ and the Born charges", "program": "dft", "known_error": "In our tests of r²SCAN on 200 measured infrared and Raman lines of 41 crystals, half of the frequencies were within 1.6% and nine in ten within 7%, soft ones worst, but no intensity was compared with a measurement."}, "notes": ["By symmetry, the optical modes are 8Ag + 10Bg, seen in Raman spectra alone; and 7Au + 8Bu, seen in infrared spectra alone.", "Only a few kinds of bond are examined in naming a mode's motion, so it may also stretch others.", "The lines are at their harmonic, transverse frequencies. Stability away from Γ wasn't calculated. Intensities are areas, averaged over directions and for a mole of the formula as it's written. A relative one has the largest as 100, and is null where symmetry forbids the line. Brackets give the direction of the field that is absorbed. Only the main shares of the kinetic energy are given.", "The values leave out spin–orbit coupling.", "The remaining notes are on the crystal's structure and ground state.", "The gap in r²SCAN is typically 20 to 30% too narrow, by our tests."], "caution": "Some of these results are doubtful; see the notes after them.", "values": {"infrared_active_lines": 15, "strongest_line_cm-1": 366, "its_intensity_km_per_mol": 1014, "total_intensity_km_per_mol": 6171, "highest_polar_longitudinal_frequency_cm-1": 689, "lines": [{"frequency_cm-1": 117, "symmetry": "Bg", "relative_intensity": null, "raman_active": true, "kinetic_energy": "Bi 94%"}, {"frequency_cm-1": 119, "symmetry": "Ag", "relative_intensity": null, "raman_active": true, "kinetic_energy": "Bi 76%, Sc 16%"}, {"frequency_cm-1": 151, "symmetry": "Bu (⊥ b)", "relative_intensity": 12, "raman_active": false, "kinetic_energy": "O 88%"}, {"frequency_cm-1": 157, "symmetry": "Bg", "relative_intensity": null, "raman_active": true, "kinetic_energy": "Bi 54%, O 37%"}, {"frequency_cm-1": 186, "symmetry": "Bg", "relative_intensity": null, "raman_active": true, "kinetic_energy": "O 56%, Bi 29%, Sc 15%"}, {"frequency_cm-1": 194, "symmetry": "Bu (⊥ b)", "relative_intensity": 6, "raman_active": false, "kinetic_energy": "Sc 43%, O 39%, Bi 18%"}, {"frequency_cm-1": 210, "symmetry": "Bu (⊥ b)", "relative_intensity": 36, "raman_active": false, "kinetic_energy": "O 66%, Sc 22%"}, {"frequency_cm-1": 220, "symmetry": "Bg", "relative_intensity": null, "raman_active": true, "kinetic_energy": "Sc 86%"}, {"frequency_cm-1": 231, "symmetry": "Au (∥ b)", "relative_intensity": 0, "raman_active": false, "kinetic_energy": "Sc 53%, Bi 26%, O 21%"}, {"frequency_cm-1": 252, "symmetry": "Au (∥ b)", "relative_intensity": 75, "raman_active": false, "kinetic_energy": "O 75%, Sc 23%"}, {"frequency_cm-1": 255, "symmetry": "Ag", "relative_intensity": null, "raman_active": true, "kinetic_energy": "O 88%"}, {"frequency_cm-1": 269, "symmetry": "Ag", "relative_intensity": null, "raman_active": true, "kinetic_energy": "Sc 67%, O 24%"}, {"frequency_cm-1": 279, "symmetry": "Bg", "relative_intensity": null, "raman_active": true, "kinetic_energy": "O 100%"}, {"frequency_cm-1": 291, "symmetry": "Au (∥ b)", "relative_intensity": 0, "raman_active": false, "kinetic_energy": "O 96%"}, {"frequency_cm-1": 324, "symmetry": "Bu (⊥ b)", "relative_intensity": 56, "raman_active": false, "kinetic_energy": "Sc 60%, O 23%, Bi 17%"}, {"frequency_cm-1": 352, "symmetry": "Ag", "relative_intensity": null, "raman_active": true, "kinetic_energy": "O 91%"}, {"frequency_cm-1": 355, "symmetry": "Bg", "relative_intensity": null, "raman_active": true, "kinetic_energy": "Sc 80%", "motion": "stretches Sc–O"}, {"frequency_cm-1": 366, "symmetry": "Bu (⊥ b)", "relative_intensity": 100, "raman_active": false, "kinetic_energy": "O 61%, Sc 35%", "motion": "stretches Sc–O"}, {"frequency_cm-1": 388, "symmetry": "Ag", "relative_intensity": null, "raman_active": true, "kinetic_energy": "O 98%", "motion": "stretches Sc–O"}, {"frequency_cm-1": 423, "symmetry": "Bg", "relative_intensity": null, "raman_active": true, "kinetic_energy": "O 95%", "motion": "stretches Sc–O"}, {"frequency_cm-1": 428, "symmetry": "Au (∥ b)", "relative_intensity": 97, "raman_active": false, "kinetic_energy": "O 93%", "motion": "stretches Sc–O and Bi–O"}, {"frequency_cm-1": 436, "symmetry": "Bu (⊥ b)", "relative_intensity": 31, "raman_active": false, "kinetic_energy": "O 95%", "motion": "stretches Bi–O"}, {"frequency_cm-1": 438, "symmetry": "Bg", "relative_intensity": null, "raman_active": true, "kinetic_energy": "O 99%", "motion": "stretches Bi–O"}, {"frequency_cm-1": 459, "symmetry": "Ag", "relative_intensity": null, "raman_active": true, "kinetic_energy": "O 94%", "motion": "stretches Bi–O"}, {"frequency_cm-1": 462, "symmetry": "Bu (⊥ b)", "relative_intensity": 85, "raman_active": false, "kinetic_energy": "O 93%", "motion": "stretches Sc–O and Bi–O"}, {"frequency_cm-1": 509, "symmetry": "Au (∥ b)", "relative_intensity": 9, "raman_active": false, "kinetic_energy": "O 97%", "motion": "stretches Bi–O"}, {"frequency_cm-1": 535, "symmetry": "Bu (⊥ b)", "relative_intensity": 86, "raman_active": false, "kinetic_energy": "O 95%", "motion": "stretches Bi–O"}, {"frequency_cm-1": 571, "symmetry": "Ag", "relative_intensity": null, "raman_active": true, "kinetic_energy": "O 97%", "motion": "stretches Bi–O and Sc–O"}, {"frequency_cm-1": 577, "symmetry": "Au (∥ b)", "relative_intensity": 0, "raman_active": false, "kinetic_energy": "O 99%", "motion": "stretches Sc–O"}, {"frequency_cm-1": 594, "symmetry": "Bg", "relative_intensity": null, "raman_active": true, "kinetic_energy": "O 97%", "motion": "stretches Bi–O and Sc–O"}, {"frequency_cm-1": 603, "symmetry": "Au (∥ b)", "relative_intensity": 13, "raman_active": false, "kinetic_energy": "O 100%", "motion": "stretches Bi–O"}, {"frequency_cm-1": 610, "symmetry": "Bg", "relative_intensity": null, "raman_active": true, "kinetic_energy": "O 97%", "motion": "stretches Bi–O and Sc–O"}, {"frequency_cm-1": 674, "symmetry": "Ag", "relative_intensity": null, "raman_active": true, "kinetic_energy": "O 99%", "motion": "stretches Bi–O and Sc–O"}]}, "structure": {"cell": {"a": 4.903, "b": 5.804, "c": 5.324, "beta": 91.31}, "sites": [["Bi", "2e", 0, 0.1751, 0.25], ["Sc", "2f", 0.5, 0.6643, 0.25], ["O", "4g", 0.2291, 0.1057, 0.9253], ["O", "4g", 0.2723, 0.3964, 0.4205]], "relaxed_in": "r²SCAN", "starting_structure": "a calculated one from the Open Quantum Materials Database"}, "ground_state": {"method": "r²SCAN", "program": "dft", "energy_above_hull_meV_per_atom": 23, "magnetic_order": "none"}, "notes_on_the_results": {"notes": ["The second strongest line, at 428 cm⁻¹, is 97% as strong as the strongest, so a small error could make them change places.", "The Born charges, as means over directions and each element's atoms, are 5.03 for Bi, 4.41 for Sc and −2.36 for O. A line's dipole needn't follow from the mean Born charges, since their principal values run from −3.52 to −1.30 for O."]}, "run_times": {"this_property": ["r²SCAN DFPT Γ-point phonons, permittivity and Born charges with their ground state (12 atoms, 96 k-points, further k-points of its own for the field's response): 53 s on 16 vCPUs (AMD EPYC)."]}}